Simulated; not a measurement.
{"formula": "Yb2O2(CN2)", "space_group": "P-3m1", "property": "electric field gradients and quadrupole couplings", "method": {"name": "r²SCAN", "program": "dft", "known_error": "In our tests on 74 crystals, none a known magnet or with a U, 83 quadrupole couplings lay typically 10% from the measured ones, but small ones can be far off, and in four salts with nearly degenerate d orbitals Fe's Mössbauer splittings were mostly 1.6 to 3 times too large."}, "notes": ["The gradients are for atoms at rest. Vzz is the tensor's principal value of largest size. A coupling is the size of eQVzz/h, for the isotope's tabulated quadrupole moment Q (Stone, IAEA, INDC(NDS)-0833, 2021).", "Spin–orbit coupling is left out, which can move the gradients at and beside Yb. In our tests it moved some heavy elements' by next to nothing, and Bi's in Bi₂Se₃ by over half.", "The gradients are those of the magnetic state, whose order, uneven filling of the orbitals or slight distortion can give a site a gradient or an asymmetry that the structure's symmetry forbids. Where it makes a site's atoms differ, the largest is given. An NQR line leaves out the hyperfine field of that order, which would split it.", "The remaining notes are on the crystal's structure and ground state.", "r²SCAN binds trivalent Yb too weakly, by about 0.6 eV for each Yb atom beyond its usual error, and divalent YbCl₂ by 0.4, in our tests against measurement. It also puts Yb's filled 4f levels too high, which narrows the gap of a compound of divalent Yb or closes it.", "The ground state's two gaps alone don't show whether spin–orbit coupling has inverted the bands.", "Beside the open 4f shell of trivalent Ce, Eu or Yb, the gap in r²SCAN usually opens at the 4f levels, and was 4 to 8 times too narrow in our tests on five oxides.", "r²SCAN can choose the wrong magnetic order, or give one to a crystal that really has none."], "caution": "The crystal's structure or ground state is in some doubt; see the notes after the results.", "values": {"sites": {"Yb": {"Vzz_1e21_V_per_m2": null}, "C": {"Vzz_1e21_V_per_m2": -4.18, "asymmetry": 0.0}, "O": {"Vzz_1e21_V_per_m2": -0.78, "asymmetry": 0.0, "isotope": "17O", "quadrupole_coupling_size_MHz": 0.482, "highest_NQR_line_MHz": 0.145}, "N": {"Vzz_1e21_V_per_m2": 1.63, "asymmetry": 0.0, "Vzz_axis": "along c (towards a neighbouring C)", "isotope": "14N", "quadrupole_coupling_size_MHz": 0.804, "highest_NQR_line_MHz": 0.603}}}, "structure": {"cell": {"a": 3.638, "c": 8.073}, "sites": [["Yb", "2d", "1/3", "2/3", 0.3226], ["C", "1a", 0, 0, 0], ["O", "2d", "1/3", "2/3", 0.6025], ["N", "2c", 0, 0, 0.1519]], "relaxed_in": "r²SCAN", "starting_structure": "a calculated one from the Materials Project"}, "ground_state": {"method": "r²SCAN", "program": "dft", "energy_above_hull_meV_per_atom": 0, "magnetic_order": "ferromagnetic", "kind_of_order_is_decided_in_this_method": false}, "notes_on_the_results": {"notes": ["In 10²¹ V/m², Vzz comes out as +12.5 (asymmetry 0.00) at Yb. That isn't given as a value, since the f shell may be partly filled, and this calculation can't be relied on for which of its orbitals are filled.", "By Löwdin's projections, N's p orbital along the axis of Vzz holds 1.31 electrons, and the two across it 1.41 each on average. These counts move charge from anions to cations, so they compare only between sites with like neighbours, and to about 0.03 electron. In our tests an imbalance of under 0.2 electron followed the gradient poorly.", "The remaining notes are on the crystal's structure and ground state.", "The magnetic order is undecided, since the lowest states are too close to rank with confidence.", "The gap depends on the order: in r²SCAN and on the same k-points, another state, with opposed spins and no net moment, has a gap that is 0.11 eV wider."]}, "run_times": {"this_property": ["r²SCAN single point with electric field gradients (7 atoms, 576 k-points, spin-polarised): 31 s on 4 vCPUs (AMD EPYC).", "r²SCAN single point (7 atoms, 576 k-points, spin-polarised): 29 s on 4 vCPUs (AMD EPYC).", "Together these used 4.0 vCPU-minutes."]}}